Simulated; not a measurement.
{"formula": "SrGeO3", "space_group": "C2/c", "property": "large polarons", "method": {"name": "r²SCAN, by Fröhlich's model and Feynman's solution of it, from the band masses, the Born charges and the vibrations at Γ", "program": "dft", "known_error": "In our tests on six simple semiconductors and halides, the electrons' coupling lay within 20% of the value that follows from measurements in five (listed by Devreese, arXiv:cond-mat/0004497) and was half of it in CuCl (whose measured phonon we took from memory), and holes, edges of d or f bands and compounds of Pb, Bi or Po weren't tested."}, "notes": ["Masses are in electron masses, at the polar phonons' energy from each band edge, and α is the Fröhlich coupling. The model leaves out short-range forces, which can trap a carrier whatever its α.", "Here k is in the reciprocal vectors of the cell that is given.", "The remaining notes are on the crystal's structure and ground state.", "The gap in r²SCAN is typically 20 to 30% too narrow, by our tests."], "structure": {"cell": {"a": 12.562, "b": 7.273, "c": 11.265, "beta": 111.34}, "sites": [["Sr", "4c", 0.25, 0.25, 0], ["Sr", "8f", 0.0858, 0.2437, 0.4993], ["Ge", "4e", 0, 0.8433, 0.25], ["Ge", "8f", 0.1295, 0.4525, 0.2463], ["O", "4e", 0, 0.3504, 0.25], ["O", "8f", 0.0506, 0.0612, 0.899], ["O", "8f", 0.1161, 0.3011, 0.7486], ["O", "8f", 0.1251, 0.4066, 0.0951], ["O", "8f", 0.2276, 0.4038, 0.3944]], "relaxed_in": "r²SCAN", "starting_structure": "a measured one from the Crystallography Open Database"}, "values": {"electron_frohlich_coupling": 2.55, "electron_polaron_binding_meV": 133, "electron_polaron_mass_m_e": 0.76, "hole_frohlich_coupling": null, "hole_polaron_binding_meV": null, "hole_polaron_mass_m_e": null, "mean_longitudinal_polar_phonon_meV": 50}, "ground_state": {"method": "r²SCAN", "program": "dft", "energy_above_hull_meV_per_atom": 0, "magnetic_order": "none"}, "notes_on_the_results": {"notes": ["ε∞ is 2.88 and ε₀ is 7.98, and 1/ε∞ − 1/ε₀, as a mean over directions, is 0.222. The longitudinal polar modes that screen most lie between 23 and 107 meV. One mean stands for them only roughly.", "Electrons, at Γ: the conductivity mass is 0.46, and α uses ⟨√m⟩² = 0.45. Summed over the polar modes, α is 2.55, and with a mean phonon of 50 meV the length √(ħ/2mω) is 13.0 Å. The polaron is bound by 133 meV, and its mass is 0.76.", "Holes, at a point near k = (0.14, 0, 0.26): the conductivity mass is 4.1, and α uses ⟨√m⟩² = 4.6. Summed over the polar modes, α is 8.15, and with a mean phonon of 50 meV the length √(ħ/2mω) is 4.1 Å. The polaron is bound by 500 meV, and its mass is 160. By direction and band, the masses run from about 2.7 to 11 or more, so one mass stands for them only roughly. The polaron's binding and mass are unsure, since so strongly coupled a carrier may well trap itself and hop, which a large polaron's model doesn't describe. None of these numbers for the holes counts as a value, since in some directions their band turns back short of the energy at which its mass is fitted, so that the fitted masses jump from one direction to the next.", "Each band within 0.12 eV of an edge is calculated out to 0.4 Å⁻¹ from it, and interpolated smoothly between the calculated directions. The conductivity mass is from the carriers' mean squared speed in those bands, by Boltzmann's weights. Their kT is set to two fifths of the phonons' energy, so that a parabolic band's current would be carried at that energy.", "For the coupling and the range of masses, a band is taken as a parabola in each direction, which understates α and the polaron's mass where it flattens further out. Where it doesn't reach the phonons' energy, the parabola is fitted where it comes nearest to that, and is rough. In the coupling, a split-off band counts by its Boltzmann factor at 300 K, or is left out if it's over 0.04 eV away and flat in some direction. A polaron's mass is the conductivity mass times the factor that Feynman's whole solution gives for the ellipsoid that best fits its band."]}, "run_times": {"this_property": ["r²SCAN DFPT Γ-point phonons, permittivity and Born charges with their ground state (30 atoms, 24 k-points, 96-point k-mesh for the field's response in a reduced basis): 13 min on 16 vCPUs (AMD EPYC).", "r²SCAN single point with band energies, 2 runs (30 atoms, 24 k-points): 19 s (bands at 105 k-points) and 59 s (bands at 197 k-points) on 16 vCPUs.", "r²SCAN single point with band energies (30 atoms, 24 k-points, bands at 1 k-point): 14 s on 4 vCPUs (AMD EPYC).", "Together these used 3.8 vCPU-hours."]}}